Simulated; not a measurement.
{"formula": "LaMnN2", "space_group": "Pmmn", "property": "relaxed structure and formation energy", "method": {"name": "r²SCAN", "program": "dft", "known_error": "On compounds other than oxides and halides in our tests, it missed measured formation enthalpies by 0.06 eV per atom and volumes by 1.6% on average. Its competing phases and elements may have used one too. Put on one zero, their energies agreed within 0.13 meV per atom in nine of ten, but about one magnetic run in fifty ended in another state."}, "notes": ["A learned potential took the relaxation's first steps, and DFT finished it. No distortion of lower symmetry was looked for, except any that an order of spins or orbitals brings, so the crystal may be unstable against one.", "The hull is built from a list of measured and predicted phases of these elements, in the same method. Most of those were relaxed by a learned potential and then loosely by DFT, which in a few left the potential's cell as it was.", "In our tests the cohesive energies of 22 transition metals missed by 0.4 eV per atom on average, and a compound carries its elements' errors in proportion.", "A label such as N1 counts that element's sites, in the structure's order.", "Its gap is called direct or indirect in the zone of the magnetic cell, which is twice as large as the crystal's primitive cell and folds its bands.", "r²SCAN can choose the wrong magnetic order, or give one to a crystal that really has none."], "caution": "Some of these results are doubtful; see the notes after them.", "values": {"formation_energy_eV_per_atom": -1.147, "energy_above_hull_meV_per_atom": 0, "cohesive_energy_eV_per_atom": 5.33, "band_gap_eV": 0.47, "gap_is_direct": false, "least_direct_gap_eV": 0.7, "density_g_per_cm3": 6.86, "volume_Å3_per_atom": 13.43, "magnetic_order": "antiferromagnetic", "kind_of_order_is_decided_in_this_method": true, "net_moment_μB_per_formula_unit": 0.0, "dimensions_of_bonding": 3, "is_polar": false, "nearest_neighbours_Å": {"Mn–N": 1.96, "La–N": 2.49}, "neighbours": {"La": "7 N (1 at 2.49, 4 at 2.64 and 2 at 2.72 Å), 5 Mn at 3.25 Å and 8 La (2 at 3.55, 4 at 3.72 and 2 at 3.90 Å) [2 more N at 3.64 Å]", "Mn": "5 N (2 at 1.96, 1 at 2.03 and 2 at 2.13 Å), 4 Mn at 2.96 Å and 5 La at 3.25 Å [MnN₅ trigonal bipyramid]", "N1": "1 Mn at 2.03 Å and 5 La (1 at 2.49 and 4 at 2.64 Å)", "N2": "4 Mn (2 at 1.96 and 2 at 2.13 Å) and 2 La at 2.72 Å"}, "lowest_mixture_of_other_formulas": [{"formula": "La2MnN3", "space_group": "Immm", "share_of_atoms": 0.75, "formation_energy_eV_per_atom": -1.276, "structure_is_by_analogy": true}, {"formula": "MnN", "space_group": "Fm-3m", "share_of_atoms": 0.25, "formation_energy_eV_per_atom": -0.587, "structure_is_from": "the Materials Project"}], "energy_above_that_mixture_meV_per_atom": -43}, "structure": {"origin_choice": 2, "cell": {"a": 3.547, "b": 3.896, "c": 7.774}, "sites": [["La", "2a", 0.25, 0.25, 0.1693], ["Mn", "2a", 0.25, 0.25, 0.5868], ["N", "2a", 0.25, 0.25, 0.8485], ["N", "2b", 0.25, 0.75, 0.5649]], "relaxed_in": "r²SCAN", "before_relaxation": {"source": "a calculated one, made by putting other elements into a structure from the Materials Project or the Crystallography Open Database and relaxing it with the learned potential PET-OMat", "space_group": "Pmmn", "origin_choice": 2, "cell": {"a": 3.55, "b": 3.903, "c": 7.709}, "sites": [["La", "2a", 0.25, 0.25, 0.1713], ["Mn", "2a", 0.25, 0.25, 0.5861], ["N", "2a", 0.25, 0.25, 0.8453], ["N", "2b", 0.25, 0.75, 0.56]]}}, "notes_on_the_results": {"notes": ["Through its 7 N, La shares faces with 2 La, edges with 6 La and 5 Mn, and corners with 4 La and 3 Mn. Through its 5 N, Mn shares edges with 5 La and 4 Mn, and corners with 3 La and 4 Mn (Mn–N–Mn 113 to 170°).", "The formation energy is relative to double hcp La, antiferromagnetic δ-Mn (lower in r²SCAN than its usual form) and N₂ molecules.", "Another structure of this formula, one from Alexandria in space group P3_121, lies 32 meV per atom above the crystal.", "The relaxed crystal is itself among the listed phases, one from our own calculations.", "Without a U, the gap in r²SCAN of a compound with moments on an open d shell can be several times too narrow."]}, "run_times": {"relaxation_and_ground_state": ["r²SCAN single point, 9 runs (8 atoms, spin-polarised): from 8 s (100 k-points) to 20 s (432 k-points, light settings) on 4 vCPUs (AMD EPYC), summing to 2.3 min.", "r²SCAN single point, 11 runs (spin-polarised): from 8 s (16 atoms, 216 k-points, light settings) to 31 s (32 atoms, 5×5×5 k-mesh, light settings) on 16 vCPUs (AMD EPYC), summing to 2.8 min.", "r²SCAN relaxation, 4 runs (spin-polarised): from 8 s (8 atoms, 360 k-points, 7 steps) to 29 s (32 atoms, 48 k-points, 6 steps) on 16 vCPUs (AMD EPYC), summing to 72 s.", "r²SCAN single point with band energies, 3 runs (16 atoms, 192 k-points, spin-polarised): from 11 s (bands at 21 k-points) to 30 s (bands at 181 k-points) on 16 vCPUs (AMD EPYC), summing to 52 s.", "Together these used 87 vCPU-minutes."]}}